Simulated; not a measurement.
{"formula": "In2SnBi", "space_group": "P4mm", "property": "Mössbauer parameters", "of": {"nucleus": "119Sn"}, "method": {"name": "r²SCAN+rVV10", "program": "dft", "known_error": "In our tests its isomer shifts missed 27 measured ones by 0.12 mm/s on average, and its splittings were typically a quarter off, and too large for tin(II)."}, "notes": ["The parameters are for atoms at rest. Velocities are for the γ ray of 23.87 keV. The splitting has the sign of eQVzz, for the excited level's tabulated quadrupole moment Q of −132 mb (Stone, IAEA, INDC(NDS)-0833, 2021).", "The isomer shift is against CaSnO₃ or SnO₂, from the density at the nucleus by a straight line that is fitted to the measured shifts of 27 sites. How well it ranks similar crystals hasn't been tested.", "Spin–orbit coupling is left out, which can move the gradients at and beside In, Sn and Bi. In our tests it moved some heavy elements' by next to nothing, and Bi's in Bi₂Se₃ by over half."], "values": {"sites": {"Sn": {"isomer_shift_mm_per_s": 2.98, "quadrupole_splitting_mm_per_s": -0.33, "Vzz_1e21_V_per_m2": 4.03, "asymmetry": 0, "Vzz_axis": "along c"}}}, "structure": {"cell": {"a": 3.29, "c": 10.227}, "sites": [["In", "1a", 0, 0, 0], ["In", "1b", 0.5, 0.5, 0.2395], ["Sn", "1a", 0, 0, 0.4732], ["Bi", "1b", 0.5, 0.5, 0.7438]], "relaxed_in": "r²SCAN+rVV10", "starting_structure": "a calculated one, made by putting other elements into a structure from the Materials Project or the Crystallography Open Database and relaxing it with the learned potential PET-OMat"}, "ground_state": {"method": "r²SCAN+rVV10", "program": "dft", "energy_above_hull_meV_per_atom": 122, "magnetic_order": "none"}, "notes_on_the_results": {"notes": ["By Löwdin's projections, Sn's valence shell holds 1.69 s and 2.25 p electrons, of which the p orbital along the axis of Vzz holds 0.73 electrons, and the two across it 0.76 each on average. These counts move charge from anions to cations, so they compare only between sites with like neighbours, and to about 0.03 electron. In our tests an imbalance of under 0.2 electron followed the gradient poorly. In a few test crystals an s electron was worth about +3.6 mm/s of shift, and a p electron −0.4."]}, "run_times": {"this_property": ["r²SCAN+rVV10 single point with electric field gradients, 2 runs (4 atoms): 13 s (3,528 k-points) and 21 s (9,072 k-points) on 16 vCPUs (AMD EPYC).", "r²SCAN+rVV10 single point (4 atoms, 1,960 k-points): 33 s on 4 vCPUs (AMD EPYC).", "Together these used 11 vCPU-minutes."]}}